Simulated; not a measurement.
{"formula": "PdSn2", "space_group": "I4_1/acd", "property": "relaxed structure and formation energy", "method": {"name": "r²SCAN", "program": "dft", "known_error": "On alloys and other crystals with few anions or none in our tests, it missed measured formation enthalpies by 0.05 eV per atom and volumes by 1.5% on average."}, "notes": ["A learned potential took the relaxation's first steps, and DFT finished it. No distortion of lower symmetry was looked for, except any that an order of spins or orbitals brings, so the crystal may be unstable against one.", "The values with spin–orbit coupling rest on a further run, with no atom moved. All the others leave it out.", "The hull is built from a list of measured and predicted phases of these elements, in the same method. Most of those were relaxed by a learned potential and then loosely by DFT, which in a few left the potential's cell as it was.", "In our tests the cohesive energies of 22 transition metals missed by 0.4 eV per atom on average, and a compound carries its elements' errors in proportion.", "The states at the Fermi level are averaged over about 0.1 eV.", "A label such as Sn1 counts that element's sites, in the structure's order.", "A real form can lie above another if it is made at high pressure or temperature. DFT can also misrank two forms, as r²SCAN puts rutile above anatase, and hcp Co above bcc.", "r²SCAN puts grey tin, the reference for Sn, about 0.1 eV per atom too far below white tin, the metal (against the real difference in Mehl et al., arXiv:2010.07168). So a metal's formation energy can be about 0.1 eV too high for each Sn atom, as our fit to measured intermetallics also finds, with a wide scatter. That changes its energy above the hull only where elemental Sn is a competing phase."], "values": {"formation_energy_eV_per_atom": -0.33, "energy_above_hull_meV_per_atom": 7, "cohesive_energy_eV_per_atom": 3.87, "band_gap_eV": 0.0, "states_at_fermi_level_per_eV_per_atom": 0.34, "unenhanced_sommerfeld_coefficient_mJ_per_K2_per_mol_of_atoms": 0.81, "density_g_per_cm3": 8.72, "volume_Å3_per_atom": 21.83, "magnetic_order": "none", "formation_energy_with_spin_orbit_eV_per_atom": -0.323, "band_gap_with_spin_orbit_eV": 0.0, "states_at_fermi_level_with_spin_orbit_per_eV_per_atom": 0.35, "dimensions_of_bonding": 3, "is_polar": false, "nearest_neighbours_Å": {"Pd–Sn": 2.83}, "neighbours": {"Pd": "8 Sn (4 at 2.83 and 4 at 2.85 Å) and 1 Pd at 2.87 Å", "Sn1": "4 Pd at 2.83 Å and 6 Sn (2 at 3.18 and 4 at 3.27 Å)", "Sn2": "4 Pd at 2.85 Å and 3 Sn (1 at 2.94 and 2 at 3.18 Å)"}, "lowest_mixture_of_other_formulas": [{"formula": "PdSn", "space_group": "Pnma", "share_of_atoms": 0.667, "formation_energy_eV_per_atom": -0.503, "structure_is_from": "the Materials Project"}, {"formula": "Sn", "share_of_atoms": 0.333}], "energy_above_that_mixture_meV_per_atom": 5}, "measured": ["Measured at an unlisted temperature: a = 6.491 Å and c = 24.353 Å (Solid State Sciences 6, 147, 2004; COD 1536200). The relaxed volume is 2.1% larger. In the measured cell, the relaxed fractional coordinates put every atom within 0.03 Å of its measured place.", "The measured enthalpy of formation is −0.518 eV per atom, at 300 K, by direct drop calorimetry, taken here to be of the form with space group I4_1/acd (Amore et al., Thermochimica Acta, 2009).", "The measured Sommerfeld coefficient is 5.14 mJ/K² per mole of formula units, at low temperatures, from the heat capacity, on a single crystal (Sharma and Awana, arXiv:2207.02579, 2022).", "A measured enthalpy of formation is usually for about 298 K, and from the elements in their standard states. It includes zero-point motion and the heat that the compound and its elements take up from 0 K, which a calculated formation energy leaves out.", "Measured: Sommerfeld coefficient 1.71 mJ/(K² mol of atoms) (at low temperatures, from the heat capacity, on a single crystal).", "Measured: formation enthalpy -150 kJ/mol (at 300 K, by direct drop calorimetry).", "Measured: volume 21.37 Å³/atom (diffraction)."], "structure": {"origin_choice": 2, "cell": {"a": 6.532, "c": 24.562}, "sites": [["Pd", "16d", 0, 0.25, 0.3166], ["Sn", "16e", 0.2509, 0, 0.25], ["Sn", "16f", 0.1589, 0.4089, 0.125]], "relaxed_in": "r²SCAN", "before_relaxation": {"source": "a measured one from the Crystallography Open Database", "space_group": "I4_1/acd", "origin_choice": 2, "cell": {"a": 6.491, "c": 24.353}, "sites": [["Pd", "16d", 0, 0.25, 0.3167], ["Sn", "16e", 0.2474, 0, 0.25], ["Sn", "16f", 0.1578, 0.4078, 0.125]]}}, "notes_on_the_results": {"notes": ["The formation energy is relative to fcc Pd (ferromagnetic in r²SCAN, unlike the real metal; the moments lower it by about 10 meV per atom) and grey Sn.", "The crystal lies 7 meV per atom above another structure of this formula, one built by analogy with a form of PtSn₂, in space group Fm-3m. That structure has a formation energy of −0.338 eV per atom and 22.7 Å³ per atom, and is listed with 3 atoms in its primitive cell. On its own mesh of k-points, that structure's gap is zero in r²SCAN.", "The relaxed crystal is itself among the listed phases, one from the Materials Project, and the Materials Project or the COD lists a sample in its space group.", "No lower state came from starting with parallel spins."]}, "run_times": {"relaxation_and_ground_state": ["The learned potential PET-MAD, first guess at the structure, which DFT may not use (24 atoms): 11 s on 4 vCPUs (AMD EPYC).", "r²SCAN single point, 3 runs (24 atoms): from 20 s (64 k-points, light settings) to 54 s (64 k-points, spin-polarised, light settings) on 4 vCPUs (AMD EPYC), summing to 2.0 min.", "r²SCAN single point, 2 runs (24 atoms): 24 s (243 k-points) and 33 s (64 k-points, spin-polarised, light settings) on 16 vCPUs.", "r²SCAN relaxation (24 atoms, 72 k-points, 5 steps): 1.9 min on 4 vCPUs (AMD EPYC).", "r²SCAN single point with band energies (24 atoms, 100 k-points, bands at 58 k-points): 5 s on one H100 GPU.", "r²SCAN single point with density of states (24 atoms, 75 k-points, 600-point k-mesh for the density of states): 82 s on 4 vCPUs (AMD EPYC 9R45).", "r²SCAN+SOC single point with density of states (24 atoms, 75 k-points, 600-point k-mesh for the density of states): 22 s on one H100 GPU.", "Together these used 37 vCPU-minutes and 27 s of an H100."]}}